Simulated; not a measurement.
{"material": "amorphous Y₀.₆Al₀.₄O₁.₅ on SiGe", "family": "amorphous insulators on silicon, germanium and other cubic channels", "design": {"channel": "SiGe", "host": "Y", "guest": "Al", "share": 0.4, "nitrogen": 0}, "what": "one periodic stack of amorphous Y₀.₆Al₀.₄O₁.₅ and SiGe(001), with two interfaces", "formula": "Al20Y30Ge44O91Si44", "method": "A stack is periodic, with two abrupt interfaces on SiGe(001), and has no native oxide, interlayer, hydrogen or fixed charge. The insulator has just enough extra anions to take the electrons of the faces' cut bonds. The channel is an unstrained, ordered cell of eight atoms, and not a random alloy. The insulator was melted and quenched between the faces by the learned potential PET-MAD, with every mass set to 25 u, under restraints that keep the channel whole, its back bonds free of anions, the anions apart and the film unpolarised. Then r²SCAN relaxed it for up to about eight steps at one k-point, with the channel's inner planes held, and lined up the two sides by the potentials at their atoms. The insulator's edges are medians over 6 cells of the glass alone, which PET-MAD quenched and r²SCAN relaxed. They are from PBE0 with 1/ε∞ of exact exchange, in one snapshot of PET-MAD's zero-point and 300 K vibrations. The channel's edges are HSE06's at r²SCAN's lattice, with the valence edge raised as spin–orbit coupling raises r²SCAN's. The code is our DFT code, but for the channel's lattice and spin–orbit shift and the glass's ε∞, which are VASP's.", "check_against_measurements": {"summary": "This method failed its check, against internal photoemission from one group on 12 channels and photoemission from seven groups on silicon. Between channels, a change in the insulator's conduction edge over the channel's valence edge was 0.68 eV off (root mean square), where 0.5 was allowed and predicting no change gives 0.70. A change of insulator was 0.69 eV off for electrons, against 0.64, and 0.87 for holes, against 0.92. Without silica, both were about twice as far off as predicting no change. Against internal photoemission, the conduction edges of insulators other than silica lay 0.5 eV too low on silicon, on average, and 0.5 eV too high on germanium. Barriers for holes were 0.7 eV too high on average, and Al₂O₃'s and HfO₂'s on silicon 0.9 to 2.3 eV too high. Nine of the alloy channels weren't compared, SiGe among them. The channel's gap, which the barrier for electrons subtracts, is unchecked, as are the density, the permittivity and the bonds.", "properties": {}}, "caveats": ["The potential feels no long-range field, and it sets where the ions near the interface end up, and so the interface's dipole. Melting eight pairs again in r²SCAN moved their mean barriers by up to 0.7 eV, and the standard errors leave that out.", "A stack has a gap if r²SCAN gives it over 0.3 eV at its one k-point. The others are averaged in, and the mean is unsound if they are the majority.", "By our own rule, a cell is partly crystallised if its cations' strongest Bragg peak is over half a perfect crystal's. Glassy ones have 0.15 to 0.4 of it, and some lie between.", "The hybrid's gaps of these glasses can miss those of real films by about 2 eV either way. Silica's is 9.9 eV against a measured 8.9 (Afanas'ev and Stesmans, 2000)."], "this_stack": {"electron_barrier_ev": 2.058, "hole_barrier_ev": 3.266, "r2scan_gap_at_one_k_point_ev": 1.181}, "mean_of_all_stacks": {"electron_barrier_ev": 2.081, "hole_barrier_ev": 3.243, "percent_with_a_gap": 100.0}, "partly_crystallised": false, "strongest_bragg_peak_of_the_cations": 0.168, "mean_atom_of_the_channel_faces": {"bonds_to_insulator_anions": 2.0, "bonds_to_insulator_cations": 0.0, "bonds_along_the_face": 0.0, "share_with_under_four_bonds": 0.0}, "largest_force_left_ev_angstrom": 0.065, "quench_ps": 13.8, "structure_from_learned_potential": {"lattice_angstrom": [[11.106, 0.0, 0.0], [0.0, 11.106, 0.0], [0.0, 0.0, 32.207]], "sites_fractional": [["Si", 0.9802, 0.9651, 0.4277], ["Ge", 0.2726, 0.2645, 0.4372], ["Si", 0.0173, 0.5185, 0.4264], ["Ge", 0.2298, 0.7318, 0.431], ["Si", 0.5297, 0.011, 0.4287], ["Ge", 0.7365, 0.2204, 0.4362], ["Si", 0.4747, 0.4835, 0.4345], ["Ge", 0.7697, 0.7449, 0.4308], ["Si", 0.1298, 0.3737, 0.39], ["Ge", 0.3875, 0.1277, 0.3903], ["Si", 0.1225, 0.8704, 0.3852], ["Ge", 0.3781, 0.618, 0.3882], ["Si", 0.6203, 0.3735, 0.394], ["Ge", 0.8783, 0.1187, 0.3889], ["Si", 0.6313, 0.8709, 0.3879], ["Ge", 0.8827, 0.6201, 0.383], ["Si", 0.0046, 0.2494, 0.347], ["Ge", 0.2514, 0.0045, 0.3467], ["Si", 0.0033, 0.7497, 0.3423], ["Ge", 0.2464, 0.4989, 0.3446], ["Si", 0.5058, 0.2531, 0.3462], ["Ge", 0.7489, 0.9989, 0.3442], ["Si", 0.5031, 0.7489, 0.3463], ["Ge", 0.7426, 0.4947, 0.3464], ["Si", 0.1223, 0.125, 0.3017], ["Ge", 0.3778, 0.375, 0.3017], ["Si", 0.1223, 0.625, 0.3017], ["Ge", 0.3778, 0.875, 0.3017], ["Si", 0.6223, 0.125, 0.3017], ["Ge", 0.8778, 0.375, 0.3017], ["Si", 0.6223, 0.625, 0.3017], ["Ge", 0.8778, 0.875, 0.3017], ["Si", 0.0027, 0.0, 0.2586], ["Ge", 0.2472, 0.25, 0.2586], ["Si", 0.0027, 0.5, 0.2586], ["Ge", 0.2472, 0.75, 0.2586], ["Si", 0.5027, 0.0, 0.2586], ["Ge", 0.7472, 0.25, 0.2586], ["Si", 0.5027, 0.5, 0.2586], ["Ge", 0.7472, 0.75, 0.2586], ["Si", 0.1223, 0.375, 0.2155], ["Ge", 0.3778, 0.125, 0.2155], ["Si", 0.1223, 0.875, 0.2155], ["Ge", 0.3778, 0.625, 0.2155], ["Si", 0.6223, 0.375, 0.2155], ["Ge", 0.8778, 0.125, 0.2155], ["Si", 0.6223, 0.875, 0.2155], ["Ge", 0.8778, 0.625, 0.2155], ["Si", 0.0027, 0.25, 0.1724], ["Ge", 0.2472, 0.0, 0.1724], ["Si", 0.0027, 0.75, 0.1724], ["Ge", 0.2472, 0.5, 0.1724], ["Si", 0.5027, 0.25, 0.1724], ["Ge", 0.7472, 0.0, 0.1724], ["Si", 0.5027, 0.75, 0.1724], ["Ge", 0.7472, 0.5, 0.1724], ["Si", 0.1223, 0.125, 0.1293], ["Ge", 0.3778, 0.375, 0.1293], ["Si", 0.1223, 0.625, 0.1293], ["Ge", 0.3778, 0.875, 0.1293], ["Si", 0.6223, 0.125, 0.1293], ["Ge", 0.8778, 0.375, 0.1293], ["Si", 0.6223, 0.625, 0.1293], ["Ge", 0.8778, 0.875, 0.1293], ["Si", 0.0021, 0.0007, 0.0829], ["Ge", 0.2449, 0.2526, 0.0882], ["Si", 0.9971, 0.504, 0.0863], ["Ge", 0.2484, 0.7544, 0.0833], ["Si", 0.4993, 0.0001, 0.0869], ["Ge", 0.7522, 0.2514, 0.0846], ["Si", 0.5033, 0.503, 0.0848], ["Ge", 0.7498, 0.748, 0.0851], ["Si", 0.1214, 0.3797, 0.0464], ["Ge", 0.3741, 0.1302, 0.0465], ["Si", 0.1224, 0.8782, 0.0372], ["Ge", 0.3881, 0.6354, 0.0395], ["Si", 0.6318, 0.3842, 0.0423], ["Ge", 0.8872, 0.1364, 0.0377], ["Si", 0.619, 0.8735, 0.0443], ["Ge", 0.8812, 0.6274, 0.0396], ["Si", 0.0311, 0.2555, 0.9959], ["Ge", 0.2324, 0.037, 0.9969], ["Si", 0.0233, 0.7283, 0.9956], ["Ge", 0.2379, 0.5139, 0.0034], ["Si", 0.5152, 0.2441, 0.0077], ["Ge", 0.7232, 0.0221, 0.0031], ["Si", 0.5301, 0.7398, 0.9943], ["Ge", 0.7369, 0.5227, 0.9917], ["Y", 0.1913, 0.4853, 0.7429], ["O", 0.9219, 0.5218, 0.7034], ["O", 0.2552, 0.4476, 0.9543], ["O", 0.9564, 0.6586, 0.5396], ["Y", 0.4108, 0.8599, 0.5173], ["Y", 0.71, 0.0975, 0.5316], ["O", 0.7678, 0.2047, 0.8993], ["O", 0.2078, 0.385, 0.6392], ["Al", 0.2933, 0.0209, 0.6416], ["O", 0.7076, 0.9734, 0.95], ["Al", 0.4999, 0.5014, 0.7277], ["O", 0.897, 0.7502, 0.6258], ["Y", 0.8966, 0.83, 0.8943], ["O", 0.5007, 0.1708, 0.6964], ["O", 0.6637, 0.2241, 0.5787], ["O", 0.4297, 0.65, 0.8461], ["O", 0.155, 0.0829, 0.857], ["O", 0.7522, 0.9522, 0.8686], ["O", 0.8306, 0.8903, 0.6846], ["O", 0.8011, 0.2287, 0.4868], ["Al", 0.7349, 0.9832, 0.7119], ["Y", 0.9913, 0.1921, 0.8972], ["Al", 0.6041, 0.3766, 0.5685], ["Y", 0.7173, 0.6317, 0.8027], ["O", 0.3546, 0.1561, 0.6207], ["O", 0.1938, 0.6653, 0.7747], ["O", 0.13, 0.1563, 0.979], ["O", 0.453, 0.925, 0.4575], ["O", 0.443, 0.6076, 0.6241], ["O", 0.9368, 0.5009, 0.6086], ["O", 0.453, 0.3052, 0.9693], ["O", 0.4591, 0.9835, 0.7875], ["O", 0.2882, 0.4516, 0.8043], ["O", 0.6704, 0.4813, 0.5311], ["O", 0.3391, 0.8164, 0.7281], ["Y", 0.3487, 0.1892, 0.5506], ["O", 0.3096, 0.0252, 0.9498], ["O", 0.5383, 0.6434, 0.7472], ["Y", 0.4061, 0.7776, 0.7942], ["O", 0.5146, 0.5744, 0.4701], ["Y", 0.8113, 0.4261, 0.6585], ["O", 0.2542, 0.8842, 0.8198], ["O", 0.7436, 0.6966, 0.8789], ["O", 0.4846, 0.0406, 0.5443], ["O", 0.0924, 0.0527, 0.776], ["O", 0.0472, 0.0067, 0.4693], ["Al", 0.1161, 0.9611, 0.8234], ["O", 0.6253, 0.6374, 0.9792], ["O", 0.6567, 0.4583, 0.6128], ["O", 0.9946, 0.3539, 0.5388], ["O", 0.5106, 0.3879, 0.7657], ["Y", 0.9347, 0.7233, 0.6992], ["O", 0.4546, 0.3402, 0.5588], ["O", 0.0127, 0.8454, 0.8385], ["O", 0.151, 0.6399, 0.6949], ["O", 0.7446, 0.6717, 0.4794], ["O", 0.7723, 0.7103, 0.7394], ["Y", 0.4987, 0.0127, 0.9374], ["O", 0.604, 0.8952, 0.7165], ["O", 0.9225, 0.0147, 0.6218], ["O", 0.6232, 0.1946, 0.8106], ["O", 0.715, 0.4731, 0.8509], ["Al", 0.8929, 0.1222, 0.6614], ["O", 0.3612, 0.4852, 0.7009], ["O", 0.3358, 0.8204, 0.5788], ["O", 0.8916, 0.8537, 0.4473], ["Y", 0.6434, 0.9863, 0.8155], ["O", 0.4971, 0.9272, 0.875], ["Y", 0.5175, 0.7941, 0.6093], ["Al", 0.3386, 0.523, 0.8526], ["Al", 0.9136, 0.454, 0.7534], ["O", 0.0974, 0.632, 0.4469], ["Al", 0.978, 0.6492, 0.5943], ["O", 0.4301, 0.4114, 0.8755], ["O", 0.0799, 0.8865, 0.5546], ["O", 0.5539, 0.7365, 0.5396], ["Al", 0.1969, 0.7558, 0.7294], ["Y", 0.5552, 0.7482, 0.8855], ["O", 0.8075, 0.3355, 0.7432], ["Y", 0.0661, 0.6567, 0.8283], ["Y", 0.3574, 0.0426, 0.8466], ["O", 0.6292, 0.0978, 0.4541], ["O", 0.9862, 0.1059, 0.7046], ["O", 0.2372, 0.7878, 0.4832], ["O", 0.4719, 0.1621, 0.8943], ["Y", 0.6358, 0.2422, 0.7457], ["O", 0.0429, 0.365, 0.7643], ["O", 0.9024, 0.0608, 0.5419], ["Y", 0.5714, 0.1014, 0.6298], ["Y", 0.9212, 0.177, 0.769], ["Al", 0.7967, 0.5492, 0.8903], ["O", 0.9369, 0.4492, 0.4597], ["O", 0.6301, 0.6937, 0.6616], ["Y", 0.0366, 0.7953, 0.4986], ["Al", 0.1845, 0.8271, 0.591], ["Y", 0.1494, 0.2644, 0.8196], ["O", 0.9106, 0.2669, 0.6418], ["O", 0.2756, 0.2953, 0.7439], ["Al", 0.6349, 0.7373, 0.715], ["O", 0.9511, 0.5876, 0.8821], ["O", 0.9323, 0.0187, 0.9162], ["Al", 0.5733, 0.5493, 0.6463], ["Al", 0.6155, 0.6197, 0.5087], ["O", 0.6082, 0.7886, 0.8136], ["O", 0.2463, 0.0644, 0.6942], ["Y", 0.6165, 0.2992, 0.8672], ["O", 0.1976, 0.5753, 0.8707], ["O", 0.9593, 0.2172, 0.8311], ["O", 0.1181, 0.6183, 0.982], ["O", 0.9599, 0.774, 0.9547], ["Y", 0.427, 0.9885, 0.7217], ["O", 0.7575, 0.0573, 0.759], ["O", 0.147, 0.3247, 0.885], ["O", 0.081, 0.86, 0.7203], ["O", 0.6085, 0.4582, 0.6906], ["O", 0.1162, 0.1534, 0.5679], ["Y", 0.0874, 0.4914, 0.9197], ["Al", 0.7794, 0.053, 0.909], ["O", 0.9143, 0.5724, 0.7899], ["Y", 0.3289, 0.2743, 0.6803], ["O", 0.7358, 0.1105, 0.6763], ["Al", 0.376, 0.3295, 0.7854], ["Y", 0.0527, 0.3295, 0.6012], ["O", 0.9895, 0.3264, 0.9546], ["Al", 0.0253, 0.0224, 0.5788], ["O", 0.3432, 0.2161, 0.8191], ["O", 0.1653, 0.9544, 0.6223], ["O", 0.6793, 0.932, 0.6086], ["Y", 0.3342, 0.2941, 0.9169], ["Y", 0.0186, 0.1876, 0.5053], ["Y", 0.8701, 0.4881, 0.5208], ["Al", 0.8216, 0.8899, 0.6298], ["O", 0.599, 0.1292, 0.9912], ["O", 0.4365, 0.9484, 0.6482], ["O", 0.7782, 0.4897, 0.9404], ["O", 0.4888, 0.806, 0.9521], ["O", 0.1339, 0.6809, 0.6037], ["O", 0.2269, 0.2164, 0.4874], ["Al", 0.1079, 0.0176, 0.7218], ["O", 0.3818, 0.3803, 0.4501], ["Y", 0.2611, 0.5708, 0.6432]]}, "structure_after_r2scan": {"lattice_angstrom": [[11.106, 0.0, 0.0], [0.0, 11.106, 0.0], [0.0, 0.0, 32.207]], "sites_fractional": [["Si", 0.9773, 0.9652, 0.428], ["Ge", 0.2715, 0.2666, 0.4371], ["Si", 0.0178, 0.5147, 0.4258], ["Ge", 0.2246, 0.7303, 0.4307], ["Si", 0.5296, 0.0111, 0.4291], ["Ge", 0.7343, 0.2225, 0.435], ["Si", 0.4708, 0.4839, 0.4343], ["Ge", 0.768, 0.745, 0.4308], ["Si", 0.1306, 0.3716, 0.3896], ["Ge", 0.3852, 0.1272, 0.3912], ["Si", 0.119, 0.8699, 0.3855], ["Ge", 0.3753, 0.6199, 0.3884], ["Si", 0.618, 0.3738, 0.3943], ["Ge", 0.8764, 0.1191, 0.389], ["Si", 0.6294, 0.8695, 0.3884], ["Ge", 0.8812, 0.6192, 0.3834], ["Si", 0.0039, 0.2489, 0.3465], ["Ge", 0.2502, 0.0029, 0.3467], ["Si", 0.0014, 0.7487, 0.3422], ["Ge", 0.2461, 0.4985, 0.3441], ["Si", 0.5036, 0.252, 0.3462], ["Ge", 0.7477, 0.9969, 0.3441], ["Si", 0.5017, 0.7488, 0.346], ["Ge", 0.7416, 0.4937, 0.346], ["Si", 0.1223, 0.125, 0.3017], ["Ge", 0.3778, 0.375, 0.3017], ["Si", 0.1223, 0.625, 0.3017], ["Ge", 0.3778, 0.875, 0.3017], ["Si", 0.6223, 0.125, 0.3017], ["Ge", 0.8778, 0.375, 0.3017], ["Si", 0.6223, 0.625, 0.3017], ["Ge", 0.8778, 0.875, 0.3017], ["Si", 0.0027, 0.0, 0.2586], ["Ge", 0.2472, 0.25, 0.2586], ["Si", 0.0027, 0.5, 0.2586], ["Ge", 0.2472, 0.75, 0.2586], ["Si", 0.5027, 0.0, 0.2586], ["Ge", 0.7472, 0.25, 0.2586], ["Si", 0.5027, 0.5, 0.2586], ["Ge", 0.7472, 0.75, 0.2586], ["Si", 0.1223, 0.375, 0.2155], ["Ge", 0.3778, 0.125, 0.2155], ["Si", 0.1223, 0.875, 0.2155], ["Ge", 0.3778, 0.625, 0.2155], ["Si", 0.6223, 0.375, 0.2155], ["Ge", 0.8778, 0.125, 0.2155], ["Si", 0.6223, 0.875, 0.2155], ["Ge", 0.8778, 0.625, 0.2155], ["Si", 0.0027, 0.25, 0.1724], ["Ge", 0.2472, 0.0, 0.1724], ["Si", 0.0027, 0.75, 0.1724], ["Ge", 0.2472, 0.5, 0.1724], ["Si", 0.5027, 0.25, 0.1724], ["Ge", 0.7472, 0.0, 0.1724], ["Si", 0.5027, 0.75, 0.1724], ["Ge", 0.7472, 0.5, 0.1724], ["Si", 0.1223, 0.125, 0.1293], ["Ge", 0.3778, 0.375, 0.1293], ["Si", 0.1223, 0.625, 0.1293], ["Ge", 0.3778, 0.875, 0.1293], ["Si", 0.6223, 0.125, 0.1293], ["Ge", 0.8778, 0.375, 0.1293], ["Si", 0.6223, 0.625, 0.1293], ["Ge", 0.8778, 0.875, 0.1293], ["Si", 0.0003, 0.0011, 0.0831], ["Ge", 0.243, 0.254, 0.0889], ["Si", 0.9958, 0.5041, 0.0868], ["Ge", 0.2477, 0.7538, 0.084], ["Si", 0.498, 0.001, 0.0873], ["Ge", 0.7512, 0.2511, 0.0849], ["Si", 0.5014, 0.5038, 0.0849], ["Ge", 0.7482, 0.7492, 0.0857], ["Si", 0.118, 0.3784, 0.0468], ["Ge", 0.3738, 0.1331, 0.0477], ["Si", 0.1221, 0.8772, 0.0385], ["Ge", 0.3835, 0.6341, 0.0392], ["Si", 0.6288, 0.382, 0.0431], ["Ge", 0.8836, 0.1348, 0.0372], ["Si", 0.6166, 0.8736, 0.0447], ["Ge", 0.8791, 0.628, 0.0408], ["Si", 0.03, 0.2515, 0.9968], ["Ge", 0.2343, 0.0344, 1.0], ["Si", 0.0213, 0.7287, 0.9975], ["Ge", 0.232, 0.5123, 0.0039], ["Si", 0.5121, 0.2445, 0.0074], ["Ge", 0.7178, 0.0218, 0.0034], ["Si", 0.5281, 0.7389, 0.9958], ["Ge", 0.7351, 0.5198, 0.9949], ["Y", 0.1747, 0.4805, 0.7392], ["O", 0.923, 0.5162, 0.7053], ["O", 0.2468, 0.4468, 0.9545], ["O", 0.9512, 0.6506, 0.5387], ["Y", 0.404, 0.8567, 0.5179], ["Y", 0.7112, 0.1008, 0.5292], ["O", 0.7555, 0.2041, 0.8991], ["O", 0.2003, 0.383, 0.639], ["Al", 0.2841, 0.0175, 0.6413], ["O", 0.7023, 0.9747, 0.9501], ["Al", 0.4913, 0.4984, 0.7263], ["O", 0.8898, 0.7472, 0.6242], ["Y", 0.8902, 0.8283, 0.8966], ["O", 0.4914, 0.1663, 0.697], ["O", 0.6602, 0.2223, 0.5768], ["O", 0.4173, 0.6446, 0.8444], ["O", 0.1491, 0.0793, 0.8568], ["O", 0.7496, 0.953, 0.868], ["O", 0.8223, 0.886, 0.6836], ["O", 0.7965, 0.2364, 0.4861], ["Al", 0.7254, 0.9799, 0.7101], ["Y", 0.988, 0.1877, 0.8964], ["Al", 0.5996, 0.374, 0.5684], ["Y", 0.699, 0.6169, 0.7986], ["O", 0.3456, 0.1527, 0.6211], ["O", 0.171, 0.6578, 0.7729], ["O", 0.1329, 0.1543, 0.9822], ["O", 0.4571, 0.931, 0.461], ["O", 0.4394, 0.6027, 0.6232], ["O", 0.9336, 0.4991, 0.6114], ["O", 0.4504, 0.3044, 0.9684], ["O", 0.4567, 0.9759, 0.7867], ["O", 0.2752, 0.4478, 0.8024], ["O", 0.6628, 0.4805, 0.531], ["O", 0.3301, 0.8104, 0.7293], ["Y", 0.339, 0.1887, 0.5511], ["O", 0.3097, 0.0195, 0.9529], ["O", 0.5338, 0.6394, 0.7465], ["Y", 0.4005, 0.7759, 0.794], ["O", 0.5083, 0.5756, 0.4703], ["Y", 0.8081, 0.4231, 0.6594], ["O", 0.2487, 0.8824, 0.8191], ["O", 0.7321, 0.7036, 0.8933], ["O", 0.4726, 0.0385, 0.5496], ["O", 0.083, 0.0475, 0.7758], ["O", 0.0436, 0.0076, 0.4698], ["Al", 0.1093, 0.9564, 0.8233], ["O", 0.623, 0.6338, 0.9842], ["O", 0.6546, 0.4521, 0.6129], ["O", 0.9827, 0.3511, 0.5399], ["O", 0.5013, 0.3854, 0.7648], ["Y", 0.9286, 0.7195, 0.6971], ["O", 0.4486, 0.3363, 0.562], ["O", 0.0064, 0.8414, 0.8393], ["O", 0.1469, 0.6384, 0.6923], ["O", 0.7405, 0.6705, 0.4793], ["O", 0.7665, 0.7011, 0.7376], ["Y", 0.495, 0.0088, 0.9363], ["O", 0.5968, 0.889, 0.7162], ["O", 0.9148, 0.0118, 0.6205], ["O", 0.6163, 0.19, 0.8114], ["O", 0.6954, 0.4844, 0.855], ["Al", 0.8835, 0.1179, 0.6604], ["O", 0.3529, 0.4833, 0.7], ["O", 0.3273, 0.813, 0.5789], ["O", 0.8875, 0.8549, 0.4482], ["Y", 0.6403, 0.9797, 0.8151], ["O", 0.4903, 0.9226, 0.874], ["Y", 0.5108, 0.7897, 0.6086], ["Al", 0.3249, 0.5185, 0.8507], ["Al", 0.9034, 0.4481, 0.7546], ["O", 0.0966, 0.6276, 0.4472], ["Al", 0.971, 0.6445, 0.5933], ["O", 0.4154, 0.4079, 0.8748], ["O", 0.071, 0.8831, 0.5536], ["O", 0.5485, 0.7353, 0.5397], ["Al", 0.1873, 0.7506, 0.7287], ["Y", 0.5449, 0.7407, 0.8854], ["O", 0.796, 0.3324, 0.7438], ["Y", 0.05, 0.6504, 0.828], ["Y", 0.3532, 0.0413, 0.8448], ["O", 0.6291, 0.0995, 0.454], ["O", 0.9756, 0.1002, 0.7042], ["O", 0.2342, 0.7855, 0.4831], ["O", 0.4605, 0.1594, 0.8936], ["Y", 0.6258, 0.2353, 0.7462], ["O", 0.0319, 0.359, 0.7655], ["O", 0.8985, 0.0634, 0.5407], ["Y", 0.56, 0.0943, 0.6253], ["Y", 0.9125, 0.1721, 0.7684], ["Al", 0.784, 0.5544, 0.8945], ["O", 0.9417, 0.4418, 0.4595], ["O", 0.6263, 0.6898, 0.6602], ["Y", 0.032, 0.7894, 0.498], ["Al", 0.1756, 0.8239, 0.59], ["Y", 0.1418, 0.2612, 0.8187], ["O", 0.9053, 0.2639, 0.6428], ["O", 0.2627, 0.2938, 0.7414], ["Al", 0.6302, 0.7325, 0.7133], ["O", 0.9385, 0.5884, 0.8834], ["O", 0.9253, 0.019, 0.9177], ["Al", 0.5703, 0.5454, 0.6451], ["Al", 0.61, 0.6194, 0.5084], ["O", 0.6077, 0.7784, 0.8158], ["O", 0.2366, 0.0575, 0.694], ["Y", 0.6047, 0.2976, 0.8676], ["O", 0.1845, 0.5704, 0.8697], ["O", 0.952, 0.2108, 0.8307], ["O", 0.1122, 0.6162, 0.9834], ["O", 0.9586, 0.7764, 0.9567], ["Y", 0.4189, 0.9827, 0.7205], ["O", 0.7472, 0.0541, 0.7575], ["O", 0.1399, 0.3223, 0.8844], ["O", 0.0719, 0.8554, 0.7194], ["O", 0.6019, 0.4568, 0.6901], ["O", 0.1116, 0.1527, 0.5673], ["Y", 0.078, 0.4891, 0.9199], ["Al", 0.7734, 0.0533, 0.9086], ["O", 0.8952, 0.5614, 0.7923], ["Y", 0.3247, 0.2725, 0.6791], ["O", 0.7261, 0.1053, 0.6743], ["Al", 0.3637, 0.3286, 0.7825], ["Y", 0.0445, 0.3273, 0.6014], ["O", 0.9889, 0.3189, 0.9548], ["Al", 0.0204, 0.021, 0.5779], ["O", 0.3359, 0.2116, 0.8153], ["O", 0.1568, 0.9536, 0.6204], ["O", 0.671, 0.9269, 0.6082], ["Y", 0.3249, 0.2921, 0.9178], ["Y", 0.0155, 0.1905, 0.5041], ["Y", 0.8619, 0.4829, 0.518], ["Al", 0.8141, 0.8862, 0.6286], ["O", 0.5929, 0.1273, 0.9917], ["O", 0.4265, 0.9434, 0.6478], ["O", 0.7771, 0.4848, 0.9438], ["O", 0.4874, 0.8014, 0.9527], ["O", 0.1259, 0.6779, 0.6027], ["O", 0.222, 0.2197, 0.4873], ["Al", 0.0981, 0.0127, 0.7213], ["O", 0.3782, 0.3823, 0.4515], ["Y", 0.2561, 0.5682, 0.6408]]}, "definitions": "The barrier for holes is the channel's valence edge less the insulator's, and that for electrons is the insulator's conduction edge less the channel's. By our own rule, the glass's valence edge passes over one filled level for every 20 anions, which in oxides usually puts it 0.2 to 0.7 eV under the highest, and with nitrogen can put it further. Its conduction edge passes over up to as many empty levels that are spread over fewer than ten atoms.", "run_times": ["r²SCAN and HSE06 on the channel's crystal in our DFT code (8 atoms): 40 s on 16 vCPUs (AMD EPYC).", "melt, quench and vibrations of the glass with PET-MAD, 6 runs (105 atoms): 1,989 to 2,184 s each on 4 vCPUs (AMD EPYC).", "r²SCAN relaxation of the glass in our DFT code, 6 runs (105 atoms): 94 to 702 s each on 16 vCPUs (AMD EPYC, Intel Xeon).", "levels of the glass in our DFT code, once with HSE06 and twice with dielectric-dependent PBE0, 6 runs (105 atoms): 182 to 399 s each on 16 vCPUs (AMD EPYC, Intel Xeon).", "melt and quench of the insulator on the channel with PET-MAD, 10 runs (229 atoms): 606 to 3,458 s each on 16 vCPUs (AMD EPYC, Intel Xeon).", "r²SCAN relaxation of the stack in our DFT code, 10 runs (229 atoms): 136 to 400 s each on 16 vCPUs (AMD EPYC, Intel Xeon)."]}